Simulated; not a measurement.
{"formula": "CaZr(AsO4)2", "space_group": "I-4m2", "property": "relaxed structure and formation energy", "method": {"name": "r²SCAN", "program": "dft", "known_error": "On oxides and halides in our tests, it missed measured formation enthalpies by 0.07 eV per atom and volumes by 1% on average. Its competing phases and elements may have used any of our builds. Put on one zero, their energies agreed within 0.13 meV per atom in nine of ten, but about one magnetic run in fifty ended in another state."}, "notes": ["A learned potential took the relaxation's first steps, and DFT finished it. No distortion of lower symmetry was looked for, except any that an order of spins or orbitals brings, so the crystal may be unstable against one.", "The hull is built from a list of measured and predicted phases of these elements, in the same method. Most of those were relaxed by a learned potential and then loosely by DFT, which in a few left the potential's cell as it was.", "In our tests the cohesive energies of 22 transition metals missed by 0.4 eV per atom on average, and a compound carries its elements' errors in proportion.", "A label such as As1 counts that element's sites, in the structure's order.", "Our list of phases has no other structure of this formula, so none was compared.", "The gap in r²SCAN is typically 20 to 30% too narrow, by our tests."], "structure": {"cell": {"a": 6.945, "c": 6.153}, "sites": [["Ca", "2a", 0, 0, 0], ["Zr", "2c", 0, 0.5, 0.25], ["As", "2b", 0, 0, 0.5], ["As", "2d", 0, 0.5, 0.75], ["O", "8i", 0.1916, 0, 0.6693], ["O", "8i", 0.3234, 0, 0.0622]], "relaxed_in": "r²SCAN", "before_relaxation": {"source": "a calculated one, made by putting other elements into a structure from the Materials Project or the Crystallography Open Database and relaxing it with the learned potential PET-OMat", "space_group": "I-4m2", "cell": {"a": 7.039, "c": 6.223}, "sites": [["Ca", "2a", 0, 0, 0], ["Zr", "2c", 0, 0.5, 0.25], ["As", "2b", 0, 0, 0.5], ["As", "2d", 0, 0.5, 0.75], ["O", "8i", 0.192, 0, 0.6718], ["O", "8i", 0.3238, 0, 0.0588]]}}, "values": {"formation_energy_eV_per_atom": -2.378, "energy_above_hull_meV_per_atom": 9, "cohesive_energy_eV_per_atom": 5.4, "band_gap_eV": 4.49, "gap_is_direct": false, "least_direct_gap_eV": 4.51, "density_g_per_cm3": 4.58, "volume_Å3_per_atom": 12.37, "magnetic_order": "none", "dimensions_of_bonding": 3, "is_polar": false, "nearest_neighbours_Å": {"As–O": 1.69, "Zr–O": 2.2, "Ca–O": 2.28}, "neighbours": {"Ca": "8 O (4 at 2.28 and 4 at 2.43 Å)", "Zr": "8 O (4 at 2.20 and 4 at 2.28 Å) [distorted ZrO₈ triangular dodecahedron]", "As1": "4 O at 1.69 Å [AsO₄ tetrahedron, angles 104 to 112°]", "As2": "4 O at 1.69 Å [AsO₄ tetrahedron, angles 93 to 118°]", "O1": "1 As at 1.69 Å, 1 Zr at 2.20 Å and 1 Ca at 2.43 Å", "O2": "1 As at 1.69 Å, 1 Ca at 2.28 Å and 1 Zr at 2.28 Å"}, "shortest_distances_of_other_pairs_Å": {"Ca–Zr": 3.8}, "lowest_mixture_of_other_formulas": [{"formula": "CaAs2O6", "space_group": "P-31m", "share_of_atoms": 0.75, "formation_energy_eV_per_atom": -1.935, "structure_is_from": "the Materials Project"}, {"formula": "ZrO2", "space_group": "P2_1/c", "share_of_atoms": 0.25, "formation_energy_eV_per_atom": -3.742, "structure_is_from": "the Materials Project"}], "energy_above_that_mixture_meV_per_atom": 9}, "notes_on_the_results": {"notes": ["Through its 8 O, Ca shares edges with 4 Zr and 2 As, and corners with 4 As. Through its 8 O, Zr shares edges with 4 Ca and 2 As, and corners with 4 As. Through its 4 O, As1 shares edges with 2 Ca, and corners with 4 Zr. Through its 4 O, As2 shares edges with 2 Zr, and corners with 4 Ca.", "The formation energy is relative to fcc Ca, ω-Zr (lower in r²SCAN than its usual form), black As (not its usual form) and O₂ molecules.", "No moments survive from a start with parallel spins.", "The band gap is indirect, from a point near k = (0, 0, 0.23) to a point near k = (0, 0, 0.67). The least direct gap lies at Γ. Here k is in the reciprocal axes of the conventional cell."]}, "run_times": {"relaxation_and_ground_state": ["r²SCAN single point, 2 runs (12 atoms): 14 s (4×4×4 k-mesh, spin-polarised) and 14 s (256 k-points) on 4 vCPUs (AMD EPYC).", "r²SCAN relaxation (12 atoms, 4×4×4 k-mesh, 5 steps): 13 s on 4 vCPUs (AMD EPYC).", "r²SCAN single point with band energies, 3 runs (12 atoms, 4×4×4 k-mesh): from 10 s (bands at 20 k-points) to 17 s (bands at 61 k-points) on 4 vCPUs (AMD EPYC), summing to 40 s.", "Together these used 5.4 vCPU-minutes."]}}